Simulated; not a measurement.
{"property": "binding energies and charge levels of a defect pair", "host": "4H-SiC", "formula": "SiC", "space_group": "P6_3mc", "defect": "Ga on a site of Si next to Si on a site of C", "symbol": "Ga_Si–Si_C", "method": "The defects' values and the gaps are calculated by DFT, and not measured. The main ones are the hybrid HSE06's, with r²SCAN's beside them where those were obtained. The program is the DFT code, a plane-wave PAW code, at 420 eV, with one mean-value k-point in each supercell. In every functional the cell is held at r²SCAN's lattice, and the host's sites and the distances between them are r²SCAN's. At each charge r²SCAN relaxed many starts in the small cell (sites, bonds made or broken, spins and random moves), and the best of those in the main cell. HSE06 then relaxed the best few at the charges that might be stable, with further starts where a carrier might settle on one atom. In the main cell the lowest states' energies add r²SCAN's change from that k-point to a 2×2×2 mesh. Charged cells have Kumagai and Oba's correction (Phys. Rev. B 89, 195205), by our own code, with the static permittivity. Band edges are the perfect crystal's in the same functional, a hybrid's from a coarse mesh plus r²SCAN's change to a fine one, and they aren't shifted to the measured gap. As a check of the size, r²SCAN's lowest structures were relaxed again in the large cell. There is no spin–orbit coupling, dispersion term or vibrational energy. Each run's spin is collinear and fixed. Open shells with no net spin were tried only on dangling bonds in a covalent crystal, or where some moments had turned over by themselves. Holes on separate anions were mostly tried only with parallel spins, so their net spin is undecided.", "known_error": "Against 60 measured levels of pairs, most of them in Si and none a deep one in an oxide, this method's HSE06 missed by 0.09 eV on average and by at most 0.42, so close levels or spins may be in the wrong order, and 14 of the 60 came out metastable or at or beyond a band's edge. Against 18 measured binding energies HSE06 missed by 0.21 eV on average and by at most 0.74, nearly always binding too strongly. Other functionals' values weren't checked against measurements. Levels in wide-gap oxides and nitrides are probably less sure, since they move with the share of exact exchange. The large cell moved about 95% of r²SCAN's levels and bindings by 0.09 eV or less, though it tends to move a layered host's further. Searching 61 defects again, with three times the random moves, found a lower state in HSE06 for 5 of them, by 0.2 to 0.5 eV, and at 7 of 183 stable charges.", "definitions": "The two parts are nearest neighbours of their kinds of site, and an interstitial lies beside its partner or on an atom beside it. A binding energy is the separate parts' energy less the pair's, so it's positive where they attract. At a fixed charge the parts share it in the cheapest way that their counted states allow, which may leave a hole (h⁺) or an electron (e⁻) to the crystal. At a given Fermi level each has its own stable charge, and electrons come and go at that level. A neutral defect is the lowest of its neutral state and its charged ones with their carriers given to the crystal, at the band's edge or self-trapped. Each charge has the lowest sites, shape and spin that were found for it, so a level may join states on unlike sites. Levels are thermodynamic. Stable charges, structures and unlabelled values are HSE06's. A level at or just beyond an edge is of a localised state, and may lie inside the real gap, above all where HSE06's is too narrow. Another functional's values are for the same charges, from its own valence band, and may lie outside its own gap. They're left out where no such state was obtained in it, or its lowest isn't counted. A state isn't counted if a carrier has over 30% of its weight spread on the far half of the atoms, so shallow, hydrogen-like levels are missing, and such a donor or acceptor shows as charged across the gap. Nor is one in which the host breaks down at an extreme charge, by joining its anions with more holes than the parts bring or by further atoms leaving their sites, though most that have a milder charge's shape do count, as do most pairs with v_O at +2. Such states weren't searched in full. A state's energy is its cell's less the perfect cell's, with its electrons exchanged at the valence band's top and no reservoir for its atoms. Its nearest atoms are in Å from its middle. An atom's moment is the spin in its share of the cell, which can be a neighbour's dangling bond's. A small v is a vacancy.", "notes_with_values_in_HSE06_unless_they_name_another_method": ["Some of these results are doubtful; see the notes after them."], "band_gap_eV": {"HSE06": 3.14, "r2SCAN": 2.6}, "binding_energies": {"at_fixed_charge": [{"reaction": "Ga_Si(0) + Si_C(+1) + 4 h⁺ → Ga_Si–Si_C(+5)", "binding_eV": {"HSE06": 1.43}}, {"reaction": "Ga_Si(0) + Si_C(+1) → Ga_Si–Si_C(+1)", "binding_eV": {"HSE06": 1.3, "r2SCAN": 1.01}}, {"reaction": "Ga_Si(-1) + Si_C(+1) → Ga_Si–Si_C(0)", "binding_eV": {"HSE06": 0.91, "r2SCAN": 0.83, "r2SCAN_in_the_large_cell": 0.81}}, {"reaction": "Ga_Si(-1) + Si_C(0) → Ga_Si–Si_C(-1)", "binding_eV": {"HSE06": -0.21, "r2SCAN": -0.19, "r2SCAN_in_the_large_cell": -0.17}}], "by_fermi_level_in_HSE06": [{"fermi_level": "the valence band's top", "reaction": "Ga_Si(0) + Si_C(+1) → Ga_Si–Si_C(+5) + 4 e⁻", "binding_eV": {"HSE06": 1.43}}, {"fermi_level": "mid-gap", "reaction": "Ga_Si(-1) + Si_C(0) → Ga_Si–Si_C(-1)", "binding_eV": {"HSE06": -0.21}}, {"fermi_level": "the conduction band's bottom", "reaction": "Ga_Si(-1) + Si_C(0) → Ga_Si–Si_C(-1)", "binding_eV": {"HSE06": -0.21}}], "between_neutral_defects_in_HSE06": {"binding_eV": {"HSE06": 0.98}, "with_their_carriers_in_the_crystal": []}, "further_apart_in_r2SCAN": {"charge": -1, "about": "Some pairings beyond nearest neighbours, on the nearest pair's kinds of site, each relaxed once at its spin, with no search. A negative energy means that it's bound more strongly.", "pairings": [{"sites_apart_Å": 3.61, "energy_above_the_nearest_pair_eV": {"r2SCAN": -0.26}}]}}, "stable_charges_in_HSE06": [5, 1, 0, -1], "charge_transition_levels": [{"transition": "(+5/+1)", "above_valence_band_eV": {"HSE06": 0.03, "r2SCAN": -0.41, "r2SCAN_in_the_large_cell": -0.4}, "below_conduction_band_in_HSE06_eV": 3.11}, {"transition": "(+1/0)", "above_valence_band_eV": {"HSE06": 0.62, "r2SCAN": 0.29, "r2SCAN_in_the_large_cell": 0.27}, "below_conduction_band_in_HSE06_eV": 2.52}, {"transition": "(0/-1)", "above_valence_band_eV": {"HSE06": 1.42, "r2SCAN": 1.08, "r2SCAN_in_the_large_cell": 1.05}, "below_conduction_band_in_HSE06_eV": 1.72}], "levels_of_metastable_charges_between": [{"transition": "(+5/+4)", "above_valence_band_eV": {"HSE06": 0.51, "r2SCAN": 0.07}, "below_conduction_band_in_HSE06_eV": 2.63}], "parts_alone": {"Ga_Si": {"stable_charges_in_HSE06": [0, -1], "charge_transition_levels": [{"transition": "(0/-1)", "above_valence_band_eV": {"HSE06": 0.23, "r2SCAN": 0.11}, "below_conduction_band_in_HSE06_eV": 2.91}]}, "Si_C": {"stable_charges_in_HSE06": [1, 0], "charge_transition_levels": [{"transition": "(+1/0)", "above_valence_band_eV": {"HSE06": 0.3, "r2SCAN": 0.05, "r2SCAN_in_the_large_cell": 0.07}, "below_conduction_band_in_HSE06_eV": 2.84}]}}, "states": [{"method": "HSE06, with r²SCAN's change to the finer mesh in its energy", "charge": 5, "stable_for_fermi_levels_eV": [0.0, 0.03], "net_spin_μB": 0, "structure": "One Ga lies 0.47 Å from a 4-fold site of Si, with 3 C at 1.97 to 2.24 Å and 1 Si at 2.49 Å. One Si lies between the sites, with 4 C at 1.80 to 1.87 Å, 5 Si at 2.38 to 2.46 Å and 1 Ga at 2.49 Å. A 4-fold site of C is empty, 1.47 Å from the Ga and 3.50 Å from the Si. Those two atoms are 2.49 Å apart.", "energy_eV": {"HSE06": -3526.937}, "of_which_Kumagai_Oba_correction_eV": 4.272, "nearest_atoms": ["Ga -0.24 -0.14 0.64", "Si 1.62 0.93 -0.61", "C 0.18 1.92 -0.12", "C 1.75 -0.80 -0.12", "C 3.16 1.82 -0.06", "C 1.69 0.98 -2.47", "C 0.12 0.07 2.57", "Si -3.07 0.18 0.67", "Si -1.38 -2.75 0.67", "Si -1.37 -0.79 -2.16", "Si 1.69 2.93 0.70", "Si 3.38 0.00 0.70", "Si 1.74 -0.96 -2.06", "Si 0.04 1.99 -2.06", "Si 3.35 1.94 -2.04"]}, {"method": "HSE06, with r²SCAN's change to the finer mesh in its energy", "charge": 4, "stable_for_fermi_levels_eV": null, "net_spin_μB": 1, "structure": "One Ga lies 0.66 Å from a 4-fold site of Si, with 3 C at 2.01 to 2.49 Å and 2 Si at 2.56 Å. One Si lies between the sites, with 4 C at 1.78 to 1.89 Å, 5 Si at 2.38 to 2.51 Å and 1 Ga at 2.56 Å. A 4-fold site of C is empty, 1.31 Å from the Ga and 3.44 Å from the Si. Those two atoms are 2.56 Å apart. Its largest moments, in μB, are 0.25 on Si, 0.14 on Ga and 0.12 on Si.", "energy_eV": {"HSE06": -3526.425}, "of_which_Kumagai_Oba_correction_eV": 2.807}, {"method": "HSE06, with r²SCAN's change to the finer mesh in its energy", "charge": 3, "stable_for_fermi_levels_eV": null, "net_spin_μB": 0, "structure": "One Ga lies 0.51 Å from a 4-fold site of Si, with 3 C at 1.87 to 2.08 Å and 1 Si at 2.33 Å. One Si lies between the sites, with 2 C at 1.96 to 1.98 Å, 3 Si at 2.21 to 2.54 Å and 1 Ga at 2.33 Å. A 4-fold site of C is empty, 2.33 Å from the Ga and 1.34 Å from the Si. Those two atoms are 2.33 Å apart.", "energy_eV": {"HSE06": -3526.434}, "of_which_Kumagai_Oba_correction_eV": 1.691}, {"method": "HSE06, with r²SCAN's change to the finer mesh in its energy", "charge": 2, "stable_for_fermi_levels_eV": null, "net_spin_μB": 1, "structure": "One Ga lies 0.41 Å from a 4-fold site of Si, with 3 C at 1.92 to 1.94 Å and 1 Si at 2.42 Å. One Si lies on a 4-fold site of C, with 3 Si at 2.17 to 2.23 Å and 1 Ga at 2.42 Å. Those two atoms are 2.42 Å apart. Its largest moments, in μB, are 0.21 on Si.", "energy_eV": {"HSE06": -3526.584}, "of_which_Kumagai_Oba_correction_eV": 0.786}, {"method": "HSE06, with r²SCAN's change to the finer mesh in its energy", "charge": 1, "stable_for_fermi_levels_eV": [0.03, 0.62], "net_spin_μB": 0, "structure": "One Ga lies 0.40 Å from a 4-fold site of Si, with 3 C at 1.93 to 1.94 Å and 1 Si at 2.44 Å. One Si lies on a 4-fold site of C, with 3 Si at 2.16 to 2.18 Å and 1 Ga at 2.44 Å. Those two atoms are 2.44 Å apart.", "energy_eV": {"HSE06": -3526.806}, "of_which_Kumagai_Oba_correction_eV": 0.247, "nearest_atoms": ["Ga 0.01 1.14 0.43", "Si -0.01 -1.14 -0.43", "C 0.00 0.76 2.32", "C 1.66 1.69 -0.40", "C -1.65 1.67 -0.41", "Si 0.00 -0.96 -2.59", "Si -1.81 -1.99 0.42", "Si 1.81 -1.97 0.43"], "next_state_found": {"method": "HSE06, with r²SCAN's change to the finer mesh in its energy", "higher_by_eV": {"HSE06": 0.07}, "net_spin_μB": 0, "structure": "One Ga lies 0.43 Å from a 4-fold site of Si, with 3 C at 1.92 to 1.93 Å and 1 Si at 2.41 Å. One Si lies on a 4-fold site of C, with 3 Si at 2.17 to 2.18 Å and 1 Ga at 2.41 Å. Those two atoms are 2.41 Å apart."}}, {"method": "HSE06, with r²SCAN's change to the finer mesh in its energy", "charge": 0, "stable_for_fermi_levels_eV": [0.62, 1.42], "net_spin_μB": 1, "structure": "One Ga lies 0.36 Å from a 4-fold site of Si, with 3 C at 1.95 to 1.96 Å and 1 Si at 2.29 Å. One Si lies on a 4-fold site of C, with 3 Si at 2.16 Å and 1 Ga at 2.29 Å. Those two atoms are 2.29 Å apart. Its largest moments, in μB, are 0.36 on Si and 0.16 on Ga.", "energy_eV": {"HSE06": -3526.19}, "of_which_Kumagai_Oba_correction_eV": 0, "nearest_atoms": ["Ga 0.01 1.07 0.40", "Si -0.01 -1.07 -0.40", "C 0.00 0.74 2.33", "C 1.67 1.69 -0.41", "C -1.66 1.68 -0.42", "Si 0.00 -1.01 -2.56", "Si -1.78 -2.04 0.38", "Si 1.77 -2.02 0.38"], "next_state_found": {"method": "HSE06, with r²SCAN's change to the finer mesh in its energy", "higher_by_eV": {"HSE06": 0.06}, "net_spin_μB": 1, "structure": "One Ga lies 0.38 Å from a 4-fold site of Si, with 3 C at 1.95 Å and 1 Si at 2.29 Å. One Si lies on a 4-fold site of C, with 3 Si at 2.16 to 2.17 Å and 1 Ga at 2.29 Å. Those two atoms are 2.29 Å apart. Its largest moments, in μB, are 0.36 on Si and 0.16 on Ga."}}, {"method": "HSE06, with r²SCAN's change to the finer mesh in its energy", "charge": -1, "stable_for_fermi_levels_eV": [1.42, 3.14], "net_spin_μB": 0, "structure": "One Si lies on a 4-fold site of C, with 3 Si at 2.14 Å and 1 Ga at 2.19 Å. One Ga lies 0.31 Å from a 4-fold site of Si, with 3 C at 1.98 Å and 1 Si at 2.19 Å. Those two atoms are 2.19 Å apart.", "energy_eV": {"HSE06": -3524.773}, "of_which_Kumagai_Oba_correction_eV": 0.089, "nearest_atoms": ["Si 0.00 -1.03 -0.38", "Ga 0.00 1.03 0.38", "C -1.67 1.72 -0.41", "C 1.68 1.73 -0.40", "C 0.00 0.77 2.34", "Si 1.73 -2.04 0.35", "Si 0.00 -1.04 -2.52", "Si -1.74 -2.05 0.35"], "next_state_found": {"method": "HSE06, with r²SCAN's change to the finer mesh in its energy", "higher_by_eV": {"HSE06": 0.07}, "net_spin_μB": 0, "structure": "One Ga lies 0.31 Å from a 4-fold site of Si, with 3 C at 1.98 Å and 1 Si at 2.19 Å. One Si lies on a 4-fold site of C, with 3 Si at 2.14 Å and 1 Ga at 2.19 Å. Those two atoms are 2.19 Å apart."}}], "search": {"charges_tried": [-3, -2, -1, 0, 1, 2, 3, 4, 5, 6, 7], "r2SCAN_relaxations_in_the_small_cell": 601, "r2SCAN_relaxations_in_the_main_cell": 53, "HSE06_relaxations": 28}, "host_crystal": {"lattice": "relaxed in r²SCAN", "primitive_cell_Å": ["3.0775 0.0000 0.0000", "-1.5388 2.6652 0.0000", "0.0000 0.0000 10.0765"], "atoms_Å": ["Si 0.0000 0.0000 10.0762", "Si 0.0000 0.0000 5.0380", "Si 0.0000 1.7768 2.5194", "Si 1.5388 0.8884 7.5577", "C 0.0000 0.0000 1.8885", "C 0.0000 0.0000 6.9268", "C 0.0000 1.7768 4.4143", "C 1.5388 0.8884 9.4526"], "static_permittivity_in_r2SCAN_xx_yy_zz": [9.7, 9.7, 10.4], "supercells": {"small": {"atoms": 96, "nearest_image_Å": 10.7}, "main": {"atoms": 160, "nearest_image_Å": 12.3, "matrix": [[0, 4, 0], [2, -1, -1], [-5, -2, 0]], "k_point": [0.188, 0.145, 0.25]}, "large": {"atoms": 320, "nearest_image_Å": 15.9}}}, "notes_on_the_results": {"notes_with_values_in_HSE06_unless_they_name_another_method": ["Ga_Si–Si_C(+5) is metastable: in r²SCAN the same atoms are 0.62 eV lower as another defect, which isn't counted and wasn't itself searched. There: One Ga lies 0.68 Å from a 4-fold site of C, with 4 Si at 2.30 to 2.55 Å and 3 C at 2.54 to 2.57 Å. One Si lies between the sites, with 4 C at 1.85 to 1.94 Å, 1 Ga at 2.30 Å and 3 Si at 2.44 Å. A 4-fold site of Si is empty, 1.21 Å from the Ga and 1.10 Å from the Si. Those two atoms are 2.30 Å apart.", "Ga_Si–Si_C(+5) has a charge correction of 4.3 eV, so its energy is less sure.", "Ga_Si–Si_C(+5) fits a point charge poorly, so its correction may be off by 0.2 eV, by a rough estimate.", "Ga_Si–Si_C(+1) is metastable: in r²SCAN the same atoms are 0.13 eV lower as another defect, which isn't counted and wasn't itself searched. There: One Ga lies on a 4-fold site of C, with 4 Si at 2.15 to 2.24 Å. Its largest moments, in μB, are 0.50 on Ga, 0.22 on Si, 0.17 on Si and 0.17 on Si.", "In r²SCAN, at some Fermi levels, the atoms of Ga_Si–Si_C are lower as another defect of charge +2, which isn't counted. There: One Ga lies on a 4-fold site of C, with 4 Si at 2.17 to 2.30 Å. Its largest moments, in μB, are 0.27 on Ga, 0.19 on Si and 0.12 on Si."]}, "run_times": ["search of many r²SCAN relaxations, four at a time, in the small cell, 14 runs (96 atoms): 348 to 1,099 s each on 16 vCPUs (AMD EPYC, Intel Xeon).", "r²SCAN relaxation, in the main cell, 55 runs: 22 to 129 s each on 8 vCPUs (AMD EPYC, Intel Xeon).", "HSE06 band edges, in the primitive cell (8 atoms): 8 s on 32 vCPUs (AMD EPYC).", "r²SCAN band edges, in the primitive cell, 2 runs (8 atoms): 6 to 10 s each on 32 vCPUs (AMD EPYC).", "HSE06 relaxation, in the main cell, 29 runs: 5 to 16 s each on one H100.", "r²SCAN single point, in the main cell on 2×2×2 k-points, 40 runs: 33 to 109 s each on 16 vCPUs (AMD EPYC, Intel Xeon).", "r²SCAN single point, in the main cell, 18 runs: 20 to 64 s each on 8 vCPUs (AMD EPYC, Intel Xeon).", "r²SCAN relaxation, in the large cell: 31 s on 32 vCPUs (AMD EPYC).", "r²SCAN relaxation, in the large cell, 4 runs: 4 to 6 s each on one H100."]}